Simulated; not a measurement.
{"formula": "Co2MnIn", "space_group": "P4/mmm", "property": "orbital make-up of the electronic states", "method": {"name": "r²SCAN, with Löwdin's projections of the states", "program": "our DFT code", "known_error": "In our tests on 61 crystals, our DFT code and VASP agreed within 0.05 eV on a centre and 1 point on a share nine times in ten, but another choice of orbitals often changes a share by 10 to 60% of itself, and typically moves a centre by 0.1 eV, or by 0.3 for an early metal's d and 0.7 for a metal's p."}, "notes": ["Our DFT code projects the states on free atoms' orbitals, made orthogonal by Löwdin's method, and our own script averages over energy, so counts and shares are approximate.", "A shell's centre is the mean energy of the middle 80% of its filled states, over all its element's atoms, and its marks are the means around their 10% and 90% points. Its count includes its share of the bonds, so a formally empty shell has one too.", "Energies are from the Fermi level, and states are counted down to −12 eV, or −17 for In 5s and In 5p. A shell may have gaps between its marks, so its centre is a mean and needn't be a level. Weight in a distant band can pull a mark far out, and the centre too.", "Densities of states are of both spins, and are converged to about 5%, except beside narrow peaks and in dips. Those at the Fermi level are averaged over about 0.1 eV, so beside a steep edge they take in its tail.", "The rest of the states lies in shells that aren't named, such as most elements' outer s, or in no orbital, as between the atoms. Most metals' empty p shells aren't projected on, so their neighbours' counts and shares take in part of that weight.", "These states are calculated without spin–orbit coupling, which would split In 5p.", "The remaining notes are on the crystal's structure and ground state.", "r²SCAN puts the magnetic metals Cr, Fe and Co too low in energy beside many of their compounds, so one that has been made can seem unstable, most of all where that element is among its competing phases.", "r²SCAN can give a metal moments that are too large, or that the real one lacks, and can choose the wrong order."], "values": {"filled_shells": {"Co 3d": {"electrons_per_atom": 7.9, "centre_eV": -1.56, "lower_mark_eV": -3.3, "upper_mark_eV": -0.4}, "Mn 3d": {"electrons_per_atom": 5.7, "centre_eV": -1.9, "lower_mark_eV": -3.7, "upper_mark_eV": -0.5}, "In 5s": {"electrons_per_atom": 1.1, "centre_eV": -6.54, "lower_mark_eV": -9.6, "upper_mark_eV": -2.8}, "In 5p": {"electrons_per_atom": 2.6, "centre_eV": -3.75, "lower_mark_eV": -7.7, "upper_mark_eV": -0.8}}, "states_at_the_fermi_level_per_eV_per_atom": 0.57, "mean_states_per_eV_per_atom_in_ranges_from_the_fermi_level": {"−1.5 to 0 eV": 1.97, "−0.3 to 0 eV": 1.35, "0 to 0.3 eV": 0.36, "0 to 1.5 eV": 0.33}, "shares_at_the_fermi_level_percent": {"Co 3d": 66, "Mn 3d": 18, "In 5p": 7, "the rest": 9}, "states_at_the_fermi_level_per_eV_per_atom_of_its_element": {"Co 3d": 0.75, "Mn 3d": 0.4, "In 5s": 0.006, "In 5p": 0.16}}, "structure": {"cell": {"a": 3.019, "c": 5.917}, "sites": [["Co", "2g", 0, 0, 0.2292], ["Mn", "1c", 0.5, 0.5, 0], ["In", "1d", 0.5, 0.5, 0.5]], "relaxed_in": "r²SCAN", "starting_structure": "a calculated one from the Alexandria database"}, "ground_state": {"method": "r²SCAN", "program": "our DFT code", "energy_above_hull_meV_per_atom": 146, "magnetic_order": "antiferromagnetic"}, "notes_on_the_results": {"notes": ["Within 1.5 eV of the Fermi level the density of states, per eV and atom and averaged over about 0.1 eV, is highest (2.61) at −1.10 eV. It stays above half of that from −2.18 to −0.12 eV, which reaches beyond those 1.5 eV. Within 1.5 eV of the Fermi level it is lowest (0.28) at +0.45 eV."]}, "run_times": {"this_property": ["Our DFT code, r²SCAN single point with density of states (8 atoms, 432 k-points, 2,904-point k-mesh for the density of states, spin-polarised): 13 s on 16 vCPUs (AMD EPYC)."]}}